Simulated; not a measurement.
{"series": "on several surfaces: H₂O replaces a surface NH₂ with OH, releasing NH₃", "what_changes": "the surface", "about": "These values are gathered from the members' own records, and the series may have further members that aren't given here. A pair of members is compared in the methods that have both. The methods disagree on it if two put it in opposite orders, each by more than any stated margin, and it's otherwise too close to tell if one is within that margin. Signs are counted likewise. A percentage is null where the mean size is within the margin. Agreement between methods doesn't show that they're right.", "quantities": [{"quantity": "the barrier from the lowest earlier minimum on the surface to the saddle, in eV", "methods_and_checks": [{"for": ["GaN(10-10), with one NH₂ on each top Ga and one H on each top N", "amorphous Si₂N₂O with 1.7 NH₂, 3.4 OH and 3.4 NH per nm²"], "about": "Plane-wave PAW DFT on slabs in VASP 6.6.1, with no zero-point terms. A learned potential proposed the structures, r²SCAN+rVV10 converged them, and any other method is a single point on those. This sort of step hasn't been checked against measurements. Where 17 of our saddles' energies from the gas were set against experiments, mostly for small molecules on silicon and metals, r²SCAN+rVV10 was off by 0.38 eV on average (70% of their mean size), and too low in 16. On the same structures the error was 0.30 eV (55%) in rev-vdW-DF2, 0.28 eV (51%) in RPBE. These checks, and any counts of repeated searches, are from calculations in our DFT code, another code. On our DFT code's structures for 81 cases, VASP's barriers and energies differed from that code's by a mean 0.016 eV in r²SCAN+rVV10 (1.4% of their mean size), by 0.009 eV or less in HSE06-D3(BJ) and RPBE (under 1%), and by 0.031 eV in rev-vdW-DF2 (3%). In the 38 quickest of 64 cases that were repeated whole, r²SCAN+rVV10's values differed by a median 0.013 eV (1%). But three of those searches ended with another path or site, and had values up to fourfold, or 1.5 eV, apart. RPBE has no dispersion term, so can put a state that dispersion binds, as it does a large adsorbed molecule, far too high. The methods' agreement is therefore also counted without it."}, {"for": ["Si(100)-(2×1), with one NH₂ and one H on each dimer, and every NH₂ on the same side of the row", "α-cristobalite SiO₂(101) with 4.9 NH₂ per nm²", "β-Si₃N₄(0001) with 6.0 NH₂ and 6.0 NH per nm²", "β-Si₃N₄(10-10) with 4.5 NH₂ and 4.5 NH per nm²"], "about": "Plane-wave PAW DFT on slabs in VASP 6.6.1, with no zero-point terms. A learned potential proposed the structures, r²SCAN+rVV10 converged them, and any other method is a single point on those. This sort of step hasn't been checked against measurements. Where 17 of our saddles' energies from the gas were set against experiments, mostly for small molecules on silicon and metals, r²SCAN+rVV10 was off by 0.38 eV on average (70% of their mean size), and too low in 16. On the same structures the error was 0.30 eV (55%) in rev-vdW-DF2, 0.28 eV (51%) in RPBE. These checks, and any counts of repeated searches, are from calculations in our DFT code, another code. On our DFT code's structures for 81 cases, VASP's barriers and energies differed from that code's by a mean 0.016 eV in r²SCAN+rVV10 (1.4% of their mean size), by 0.009 eV or less in HSE06-D3(BJ) and RPBE (under 1%), and by 0.031 eV in rev-vdW-DF2 (3%). In the 38 quickest of 64 cases that were repeated whole, r²SCAN+rVV10's values differed by a median 0.013 eV (1%). But three of those searches ended with another path or site, and had values up to fourfold, or 1.5 eV, apart. RPBE has no dispersion term, so can put a state that dispersion binds, as it does a large adsorbed molecule, far too high. The methods' agreement is therefore also counted without it. A value “on a cluster” is a hybrid's on the slab, corrected to the named method on a cluster that is cut from it, and so isn't independent of that hybrid's."}], "members": [{"member": "GaN(10-10), with one NH₂ on each top Ga and one H on each top N", "note": "Its own record lists a doubt.", "r²SCAN+rVV10": 1.07, "HSE06-D3(BJ)": 1.17, "rev-vdW-DF2": 1.07, "RPBE": 1.28}, {"member": "Si(100)-(2×1), with one NH₂ and one H on each dimer, and every NH₂ on the same side of the row", "r²SCAN+rVV10": 0.9, "CCSD(T) on a cluster": 1.06, "HSE06-D3(BJ)": 0.99, "rev-vdW-DF2": 0.8, "RPBE": 1.05, "ωB97M-V on a cluster": 0.98}, {"member": "amorphous Si₂N₂O with 1.7 NH₂, 3.4 OH and 3.4 NH per nm²", "note": "It lies at whichever site of one amorphous patch its own search chose, so a difference from another member can be that of their sites.", "r²SCAN+rVV10": 1.23, "HSE06-D3(BJ)": 1.32, "rev-vdW-DF2": 1.15, "RPBE": 1.25}, {"member": "α-cristobalite SiO₂(101) with 4.9 NH₂ per nm²", "note": "Its own record lists a doubt.", "r²SCAN+rVV10": 1.36, "CCSD(T) on a cluster": 1.55, "HSE06-D3(BJ)": 1.41, "rev-vdW-DF2": 1.28, "RPBE": 1.45, "ωB97M-V on a cluster": 1.47}, {"member": "β-Si₃N₄(0001) with 6.0 NH₂ and 6.0 NH per nm²", "r²SCAN+rVV10": 1.69, "HSE06-D3(BJ)": 1.71, "rev-vdW-DF2": 1.58, "RPBE": 1.73}, {"member": "β-Si₃N₄(10-10) with 4.5 NH₂ and 4.5 NH per nm²", "r²SCAN+rVV10": 1.22, "CCSD(T) on a cluster": 1.39, "HSE06-D3(BJ)": 1.32, "rev-vdW-DF2": 1.14, "RPBE": 1.38, "ωB97M-V on a cluster": 1.31}], "agreement": {"margin": 0.03, "all methods but RPBE and CCSD(T) on a cluster and ωB97M-V on a cluster": {"on_each_member's_sign": {"agree": 6, "disagree": 0}, "on_each_pair's_order": {"agree": 14, "disagree": 0, "too_close_to_tell": 1}}, "all methods": {"on_each_member's_sign": {"agree": 6, "disagree": 0}, "on_each_pair's_order": {"agree": 13, "disagree": 0, "too_close_to_tell": 2}}, "HSE06-D3(BJ) against r²SCAN+rVV10": {"on_each_member's_sign": {"agree": 6, "disagree": 0}, "on_each_pair's_order": {"agree": 14, "disagree": 0, "too_close_to_tell": 1}, "mean_difference": 0.075, "mean_absolute_difference_as_percent_of_the_mean_size": 6.0, "mean_absolute_difference_in_changes_between_members_as_percent_of_their_mean_size": 11.4}, "rev-vdW-DF2 against r²SCAN+rVV10": {"on_each_member's_sign": {"agree": 6, "disagree": 0}, "on_each_pair's_order": {"agree": 14, "disagree": 0, "too_close_to_tell": 1}, "mean_difference": -0.075, "mean_absolute_difference_as_percent_of_the_mean_size": 6.0, "mean_absolute_difference_in_changes_between_members_as_percent_of_their_mean_size": 12.6}, "RPBE against r²SCAN+rVV10": {"on_each_member's_sign": {"agree": 6, "disagree": 0}, "on_each_pair's_order": {"agree": 13, "disagree": 0, "too_close_to_tell": 2}, "mean_difference": 0.112, "mean_absolute_difference_as_percent_of_the_mean_size": 9.0, "mean_absolute_difference_in_changes_between_members_as_percent_of_their_mean_size": 28.4}, "CCSD(T) on a cluster against r²SCAN+rVV10": {"on_each_member's_sign": {"agree": 3, "disagree": 0}, "on_each_pair's_order": {"agree": 3, "disagree": 0}, "mean_difference": 0.173, "mean_absolute_difference_as_percent_of_the_mean_size": 14.9, "mean_absolute_difference_in_changes_between_members_as_percent_of_their_mean_size": 6.5}, "ωB97M-V on a cluster against r²SCAN+rVV10": {"on_each_member's_sign": {"agree": 3, "disagree": 0}, "on_each_pair's_order": {"agree": 3, "disagree": 0}, "mean_difference": 0.0933, "mean_absolute_difference_as_percent_of_the_mean_size": 8.0, "mean_absolute_difference_in_changes_between_members_as_percent_of_their_mean_size": 6.5}}}, {"quantity": "the largest rise on the whole way from the reactants to the products, any desorption included, in eV", "methods_and_checks": [{"for": ["GaN(10-10), with one NH₂ on each top Ga and one H on each top N", "amorphous Si₂N₂O with 1.7 NH₂, 3.4 OH and 3.4 NH per nm²"], "about": "Plane-wave PAW DFT on slabs in VASP 6.6.1, with no zero-point terms. A learned potential proposed the structures, r²SCAN+rVV10 converged them, and any other method is a single point on those. This sort of step hasn't been checked against measurements. Where 17 of our saddles' energies from the gas were set against experiments, mostly for small molecules on silicon and metals, r²SCAN+rVV10 was off by 0.38 eV on average (70% of their mean size), and too low in 16. On the same structures the error was 0.30 eV (55%) in rev-vdW-DF2, 0.28 eV (51%) in RPBE. These checks, and any counts of repeated searches, are from calculations in our DFT code, another code. On our DFT code's structures for 81 cases, VASP's barriers and energies differed from that code's by a mean 0.016 eV in r²SCAN+rVV10 (1.4% of their mean size), by 0.009 eV or less in HSE06-D3(BJ) and RPBE (under 1%), and by 0.031 eV in rev-vdW-DF2 (3%). In the 38 quickest of 64 cases that were repeated whole, r²SCAN+rVV10's values differed by a median 0.013 eV (1%). But three of those searches ended with another path or site, and had values up to fourfold, or 1.5 eV, apart. RPBE has no dispersion term, so can put a state that dispersion binds, as it does a large adsorbed molecule, far too high. The methods' agreement is therefore also counted without it."}, {"for": ["Si(100)-(2×1), with one NH₂ and one H on each dimer, and every NH₂ on the same side of the row", "α-cristobalite SiO₂(101) with 4.9 NH₂ per nm²", "β-Si₃N₄(0001) with 6.0 NH₂ and 6.0 NH per nm²", "β-Si₃N₄(10-10) with 4.5 NH₂ and 4.5 NH per nm²"], "about": "Plane-wave PAW DFT on slabs in VASP 6.6.1, with no zero-point terms. A learned potential proposed the structures, r²SCAN+rVV10 converged them, and any other method is a single point on those. This sort of step hasn't been checked against measurements. Where 17 of our saddles' energies from the gas were set against experiments, mostly for small molecules on silicon and metals, r²SCAN+rVV10 was off by 0.38 eV on average (70% of their mean size), and too low in 16. On the same structures the error was 0.30 eV (55%) in rev-vdW-DF2, 0.28 eV (51%) in RPBE. These checks, and any counts of repeated searches, are from calculations in our DFT code, another code. On our DFT code's structures for 81 cases, VASP's barriers and energies differed from that code's by a mean 0.016 eV in r²SCAN+rVV10 (1.4% of their mean size), by 0.009 eV or less in HSE06-D3(BJ) and RPBE (under 1%), and by 0.031 eV in rev-vdW-DF2 (3%). In the 38 quickest of 64 cases that were repeated whole, r²SCAN+rVV10's values differed by a median 0.013 eV (1%). But three of those searches ended with another path or site, and had values up to fourfold, or 1.5 eV, apart. RPBE has no dispersion term, so can put a state that dispersion binds, as it does a large adsorbed molecule, far too high. The methods' agreement is therefore also counted without it. A value “on a cluster” is a hybrid's on the slab, corrected to the named method on a cluster that is cut from it, and so isn't independent of that hybrid's."}], "members": [{"member": "GaN(10-10), with one NH₂ on each top Ga and one H on each top N", "note": "Its own record lists a doubt.", "r²SCAN+rVV10": 1.07, "HSE06-D3(BJ)": 1.17, "rev-vdW-DF2": 1.07, "RPBE": 1.28}, {"member": "Si(100)-(2×1), with one NH₂ and one H on each dimer, and every NH₂ on the same side of the row", "r²SCAN+rVV10": 0.9, "CCSD(T) on a cluster": 1.06, "HSE06-D3(BJ)": 0.99, "rev-vdW-DF2": 0.8, "RPBE": 1.05, "ωB97M-V on a cluster": 0.98}, {"member": "amorphous Si₂N₂O with 1.7 NH₂, 3.4 OH and 3.4 NH per nm²", "note": "It lies at whichever site of one amorphous patch its own search chose, so a difference from another member can be that of their sites.", "r²SCAN+rVV10": 1.23, "HSE06-D3(BJ)": 1.32, "rev-vdW-DF2": 1.15, "RPBE": 1.25}, {"member": "α-cristobalite SiO₂(101) with 4.9 NH₂ per nm²", "note": "Its own record lists a doubt.", "r²SCAN+rVV10": 1.36, "CCSD(T) on a cluster": 1.55, "HSE06-D3(BJ)": 1.41, "rev-vdW-DF2": 1.28, "RPBE": 1.45, "ωB97M-V on a cluster": 1.47}, {"member": "β-Si₃N₄(0001) with 6.0 NH₂ and 6.0 NH per nm²", "r²SCAN+rVV10": 1.69, "HSE06-D3(BJ)": 1.71, "rev-vdW-DF2": 1.58, "RPBE": 1.73}, {"member": "β-Si₃N₄(10-10) with 4.5 NH₂ and 4.5 NH per nm²", "r²SCAN+rVV10": 1.22, "CCSD(T) on a cluster": 1.39, "HSE06-D3(BJ)": 1.32, "rev-vdW-DF2": 1.14, "RPBE": 1.38, "ωB97M-V on a cluster": 1.31}], "agreement": {"margin": 0.03, "all methods but RPBE and CCSD(T) on a cluster and ωB97M-V on a cluster": {"on_each_member's_sign": {"agree": 6, "disagree": 0}, "on_each_pair's_order": {"agree": 14, "disagree": 0, "too_close_to_tell": 1}}, "all methods": {"on_each_member's_sign": {"agree": 6, "disagree": 0}, "on_each_pair's_order": {"agree": 13, "disagree": 0, "too_close_to_tell": 2}}, "HSE06-D3(BJ) against r²SCAN+rVV10": {"on_each_member's_sign": {"agree": 6, "disagree": 0}, "on_each_pair's_order": {"agree": 14, "disagree": 0, "too_close_to_tell": 1}, "mean_difference": 0.075, "mean_absolute_difference_as_percent_of_the_mean_size": 6.0, "mean_absolute_difference_in_changes_between_members_as_percent_of_their_mean_size": 11.4}, "rev-vdW-DF2 against r²SCAN+rVV10": {"on_each_member's_sign": {"agree": 6, "disagree": 0}, "on_each_pair's_order": {"agree": 14, "disagree": 0, "too_close_to_tell": 1}, "mean_difference": -0.075, "mean_absolute_difference_as_percent_of_the_mean_size": 6.0, "mean_absolute_difference_in_changes_between_members_as_percent_of_their_mean_size": 12.6}, "RPBE against r²SCAN+rVV10": {"on_each_member's_sign": {"agree": 6, "disagree": 0}, "on_each_pair's_order": {"agree": 13, "disagree": 0, "too_close_to_tell": 2}, "mean_difference": 0.112, "mean_absolute_difference_as_percent_of_the_mean_size": 9.0, "mean_absolute_difference_in_changes_between_members_as_percent_of_their_mean_size": 28.4}, "CCSD(T) on a cluster against r²SCAN+rVV10": {"on_each_member's_sign": {"agree": 3, "disagree": 0}, "on_each_pair's_order": {"agree": 3, "disagree": 0}, "mean_difference": 0.173, "mean_absolute_difference_as_percent_of_the_mean_size": 14.9, "mean_absolute_difference_in_changes_between_members_as_percent_of_their_mean_size": 6.5}, "ωB97M-V on a cluster against r²SCAN+rVV10": {"on_each_member's_sign": {"agree": 3, "disagree": 0}, "on_each_pair's_order": {"agree": 3, "disagree": 0}, "mean_difference": 0.0933, "mean_absolute_difference_as_percent_of_the_mean_size": 8.0, "mean_absolute_difference_in_changes_between_members_as_percent_of_their_mean_size": 6.5}}}, {"quantity": "the saddle's energy from the gas, in eV", "methods_and_checks": [{"for": ["GaN(10-10), with one NH₂ on each top Ga and one H on each top N", "amorphous Si₂N₂O with 1.7 NH₂, 3.4 OH and 3.4 NH per nm²"], "about": "Plane-wave PAW DFT on slabs in VASP 6.6.1, with no zero-point terms. A learned potential proposed the structures, r²SCAN+rVV10 converged them, and any other method is a single point on those. This sort of step hasn't been checked against measurements. Where 17 of our saddles' energies from the gas were set against experiments, mostly for small molecules on silicon and metals, r²SCAN+rVV10 was off by 0.38 eV on average (70% of their mean size), and too low in 16. On the same structures the error was 0.30 eV (55%) in rev-vdW-DF2, 0.28 eV (51%) in RPBE. These checks, and any counts of repeated searches, are from calculations in our DFT code, another code. On our DFT code's structures for 81 cases, VASP's barriers and energies differed from that code's by a mean 0.016 eV in r²SCAN+rVV10 (1.4% of their mean size), by 0.009 eV or less in HSE06-D3(BJ) and RPBE (under 1%), and by 0.031 eV in rev-vdW-DF2 (3%). In the 38 quickest of 64 cases that were repeated whole, r²SCAN+rVV10's values differed by a median 0.013 eV (1%). But three of those searches ended with another path or site, and had values up to fourfold, or 1.5 eV, apart. RPBE has no dispersion term, so can put a state that dispersion binds, as it does a large adsorbed molecule, far too high. The methods' agreement is therefore also counted without it."}, {"for": ["Si(100)-(2×1), with one NH₂ and one H on each dimer, and every NH₂ on the same side of the row", "α-cristobalite SiO₂(101) with 4.9 NH₂ per nm²", "β-Si₃N₄(0001) with 6.0 NH₂ and 6.0 NH per nm²", "β-Si₃N₄(10-10) with 4.5 NH₂ and 4.5 NH per nm²"], "about": "Plane-wave PAW DFT on slabs in VASP 6.6.1, with no zero-point terms. A learned potential proposed the structures, r²SCAN+rVV10 converged them, and any other method is a single point on those. This sort of step hasn't been checked against measurements. Where 17 of our saddles' energies from the gas were set against experiments, mostly for small molecules on silicon and metals, r²SCAN+rVV10 was off by 0.38 eV on average (70% of their mean size), and too low in 16. On the same structures the error was 0.30 eV (55%) in rev-vdW-DF2, 0.28 eV (51%) in RPBE. These checks, and any counts of repeated searches, are from calculations in our DFT code, another code. On our DFT code's structures for 81 cases, VASP's barriers and energies differed from that code's by a mean 0.016 eV in r²SCAN+rVV10 (1.4% of their mean size), by 0.009 eV or less in HSE06-D3(BJ) and RPBE (under 1%), and by 0.031 eV in rev-vdW-DF2 (3%). In the 38 quickest of 64 cases that were repeated whole, r²SCAN+rVV10's values differed by a median 0.013 eV (1%). But three of those searches ended with another path or site, and had values up to fourfold, or 1.5 eV, apart. RPBE has no dispersion term, so can put a state that dispersion binds, as it does a large adsorbed molecule, far too high. The methods' agreement is therefore also counted without it. A value “on a cluster” is a hybrid's on the slab, corrected to the named method on a cluster that is cut from it, and so isn't independent of that hybrid's."}], "members": [{"member": "GaN(10-10), with one NH₂ on each top Ga and one H on each top N", "note": "Its own record lists a doubt.", "r²SCAN+rVV10": 0.48, "HSE06-D3(BJ)": 0.62, "rev-vdW-DF2": 0.57, "RPBE": 1.14}, {"member": "Si(100)-(2×1), with one NH₂ and one H on each dimer, and every NH₂ on the same side of the row", "r²SCAN+rVV10": 0.35, "CCSD(T) on a cluster": 0.59, "HSE06-D3(BJ)": 0.47, "rev-vdW-DF2": 0.28, "RPBE": 0.85, "ωB97M-V on a cluster": 0.5}, {"member": "amorphous Si₂N₂O with 1.7 NH₂, 3.4 OH and 3.4 NH per nm²", "note": "It lies at whichever site of one amorphous patch its own search chose, so a difference from another member can be that of their sites.", "r²SCAN+rVV10": 0.31, "HSE06-D3(BJ)": 0.45, "rev-vdW-DF2": 0.32, "RPBE": 0.97}, {"member": "α-cristobalite SiO₂(101) with 4.9 NH₂ per nm²", "note": "Its own record lists a doubt.", "r²SCAN+rVV10": 0.78, "CCSD(T) on a cluster": 1.05, "HSE06-D3(BJ)": 0.89, "rev-vdW-DF2": 0.77, "RPBE": 1.23, "ωB97M-V on a cluster": 0.96}, {"member": "β-Si₃N₄(0001) with 6.0 NH₂ and 6.0 NH per nm²", "r²SCAN+rVV10": 1.11, "CCSD(T) on a cluster": 1.27, "HSE06-D3(BJ)": 1.21, "rev-vdW-DF2": 1.1, "RPBE": 1.64, "ωB97M-V on a cluster": 1.21}, {"member": "β-Si₃N₄(10-10) with 4.5 NH₂ and 4.5 NH per nm²", "r²SCAN+rVV10": 0.61, "CCSD(T) on a cluster": 0.81, "HSE06-D3(BJ)": 0.72, "rev-vdW-DF2": 0.55, "RPBE": 1.16, "ωB97M-V on a cluster": 0.72}], "agreement": {"margin": 0.03, "all methods but RPBE and CCSD(T) on a cluster and ωB97M-V on a cluster": {"on_each_member's_sign": {"agree": 6, "disagree": 0}, "on_each_pair's_order": {"agree": 13, "disagree": 1, "too_close_to_tell": 1}}, "all methods": {"on_each_member's_sign": {"agree": 6, "disagree": 0}, "on_each_pair's_order": {"agree": 13, "disagree": 1, "too_close_to_tell": 1}}, "HSE06-D3(BJ) against r²SCAN+rVV10": {"on_each_member's_sign": {"agree": 6, "disagree": 0}, "on_each_pair's_order": {"agree": 14, "disagree": 0, "too_close_to_tell": 1}, "mean_difference": 0.12, "mean_absolute_difference_as_percent_of_the_mean_size": 19.8, "mean_absolute_difference_in_changes_between_members_as_percent_of_their_mean_size": 5.5}, "rev-vdW-DF2 against r²SCAN+rVV10": {"on_each_member's_sign": {"agree": 6, "disagree": 0}, "on_each_pair's_order": {"agree": 13, "disagree": 1, "too_close_to_tell": 1}, "mean_difference": -0.00833, "mean_absolute_difference_as_percent_of_the_mean_size": 6.9, "mean_absolute_difference_in_changes_between_members_as_percent_of_their_mean_size": 18.6}, "RPBE against r²SCAN+rVV10": {"on_each_member's_sign": {"agree": 6, "disagree": 0}, "on_each_pair's_order": {"agree": 13, "disagree": 1, "too_close_to_tell": 1}, "mean_difference": 0.558, "mean_absolute_difference_as_percent_of_the_mean_size": 92.0, "mean_absolute_difference_in_changes_between_members_as_percent_of_their_mean_size": 28.6}, "CCSD(T) on a cluster against r²SCAN+rVV10": {"on_each_member's_sign": {"agree": 4, "disagree": 0}, "on_each_pair's_order": {"agree": 6, "disagree": 0}, "mean_difference": 0.217, "mean_absolute_difference_as_percent_of_the_mean_size": 30.5, "mean_absolute_difference_in_changes_between_members_as_percent_of_their_mean_size": 15.1}, "ωB97M-V on a cluster against r²SCAN+rVV10": {"on_each_member's_sign": {"agree": 4, "disagree": 0}, "on_each_pair's_order": {"agree": 6, "disagree": 0}, "mean_difference": 0.135, "mean_absolute_difference_as_percent_of_the_mean_size": 18.9, "mean_absolute_difference_in_changes_between_members_as_percent_of_their_mean_size": 11.4}}}, {"quantity": "the adsorption energy, in eV", "methods_and_checks": [{"for": ["GaN(10-10), with one NH₂ on each top Ga and one H on each top N", "amorphous Si₂N₂O with 1.7 NH₂, 3.4 OH and 3.4 NH per nm²"], "about": "Plane-wave PAW DFT on slabs in VASP 6.6.1, with no zero-point terms. A learned potential proposed the structures, r²SCAN+rVV10 converged them, and any other method is a single point on those. This sort of step hasn't been checked against measurements. Where 17 of our saddles' energies from the gas were set against experiments, mostly for small molecules on silicon and metals, r²SCAN+rVV10 was off by 0.38 eV on average (70% of their mean size), and too low in 16. On the same structures the error was 0.30 eV (55%) in rev-vdW-DF2, 0.28 eV (51%) in RPBE. These checks, and any counts of repeated searches, are from calculations in our DFT code, another code. On our DFT code's structures for 81 cases, VASP's barriers and energies differed from that code's by a mean 0.016 eV in r²SCAN+rVV10 (1.4% of their mean size), by 0.009 eV or less in HSE06-D3(BJ) and RPBE (under 1%), and by 0.031 eV in rev-vdW-DF2 (3%). In the 38 quickest of 64 cases that were repeated whole, r²SCAN+rVV10's values differed by a median 0.013 eV (1%). But three of those searches ended with another path or site, and had values up to fourfold, or 1.5 eV, apart. RPBE has no dispersion term, so can put a state that dispersion binds, as it does a large adsorbed molecule, far too high. The methods' agreement is therefore also counted without it."}, {"for": ["Si(100)-(2×1), with one NH₂ and one H on each dimer, and every NH₂ on the same side of the row", "α-cristobalite SiO₂(101) with 4.9 NH₂ per nm²", "β-Si₃N₄(0001) with 6.0 NH₂ and 6.0 NH per nm²", "β-Si₃N₄(10-10) with 4.5 NH₂ and 4.5 NH per nm²"], "about": "Plane-wave PAW DFT on slabs in VASP 6.6.1, with no zero-point terms. A learned potential proposed the structures, r²SCAN+rVV10 converged them, and any other method is a single point on those. This sort of step hasn't been checked against measurements. Where 17 of our saddles' energies from the gas were set against experiments, mostly for small molecules on silicon and metals, r²SCAN+rVV10 was off by 0.38 eV on average (70% of their mean size), and too low in 16. On the same structures the error was 0.30 eV (55%) in rev-vdW-DF2, 0.28 eV (51%) in RPBE. These checks, and any counts of repeated searches, are from calculations in our DFT code, another code. On our DFT code's structures for 81 cases, VASP's barriers and energies differed from that code's by a mean 0.016 eV in r²SCAN+rVV10 (1.4% of their mean size), by 0.009 eV or less in HSE06-D3(BJ) and RPBE (under 1%), and by 0.031 eV in rev-vdW-DF2 (3%). In the 38 quickest of 64 cases that were repeated whole, r²SCAN+rVV10's values differed by a median 0.013 eV (1%). But three of those searches ended with another path or site, and had values up to fourfold, or 1.5 eV, apart. RPBE has no dispersion term, so can put a state that dispersion binds, as it does a large adsorbed molecule, far too high. The methods' agreement is therefore also counted without it. A value “on a cluster” is a hybrid's on the slab, corrected to the named method on a cluster that is cut from it, and so isn't independent of that hybrid's."}], "members": [{"member": "GaN(10-10), with one NH₂ on each top Ga and one H on each top N", "note": "Its own record lists a doubt.", "r²SCAN+rVV10": -0.59, "HSE06-D3(BJ)": -0.55, "rev-vdW-DF2": -0.5, "RPBE": -0.14}, {"member": "Si(100)-(2×1), with one NH₂ and one H on each dimer, and every NH₂ on the same side of the row", "r²SCAN+rVV10": -0.55, "CCSD(T) on a cluster": -0.48, "HSE06-D3(BJ)": -0.52, "rev-vdW-DF2": -0.52, "RPBE": -0.2, "ωB97M-V on a cluster": -0.49}, {"member": "amorphous Si₂N₂O with 1.7 NH₂, 3.4 OH and 3.4 NH per nm²", "note": "It lies at whichever site of one amorphous patch its own search chose, so a difference from another member can be that of their sites.", "r²SCAN+rVV10": -0.92, "HSE06-D3(BJ)": -0.86, "rev-vdW-DF2": -0.83, "RPBE": -0.28}, {"member": "α-cristobalite SiO₂(101) with 4.9 NH₂ per nm²", "note": "Its own record lists a doubt.", "r²SCAN+rVV10": -0.58, "CCSD(T) on a cluster": -0.5, "HSE06-D3(BJ)": -0.52, "rev-vdW-DF2": -0.51, "RPBE": -0.22, "ωB97M-V on a cluster": -0.52}, {"member": "β-Si₃N₄(0001) with 6.0 NH₂ and 6.0 NH per nm²", "r²SCAN+rVV10": -0.58, "HSE06-D3(BJ)": -0.5, "rev-vdW-DF2": -0.48, "RPBE": -0.09}, {"member": "β-Si₃N₄(10-10) with 4.5 NH₂ and 4.5 NH per nm²", "r²SCAN+rVV10": -0.61, "CCSD(T) on a cluster": -0.58, "HSE06-D3(BJ)": -0.6, "rev-vdW-DF2": -0.59, "RPBE": -0.22, "ωB97M-V on a cluster": -0.59}], "agreement": {"margin": 0.03, "all methods but RPBE and CCSD(T) on a cluster and ωB97M-V on a cluster": {"on_each_member's_sign": {"agree": 6, "disagree": 0}, "on_each_pair's_order": {"agree": 6, "disagree": 0, "too_close_to_tell": 9}}, "all methods": {"on_each_member's_sign": {"agree": 6, "disagree": 0}, "on_each_pair's_order": {"agree": 5, "disagree": 1, "too_close_to_tell": 9}}, "HSE06-D3(BJ) against r²SCAN+rVV10": {"on_each_member's_sign": {"agree": 6, "disagree": 0}, "on_each_pair's_order": {"agree": 6, "disagree": 0, "too_close_to_tell": 9}, "mean_difference": 0.0467, "mean_absolute_difference_as_percent_of_the_mean_size": 7.3, "mean_absolute_difference_in_changes_between_members_as_percent_of_their_mean_size": 23.6}, "rev-vdW-DF2 against r²SCAN+rVV10": {"on_each_member's_sign": {"agree": 6, "disagree": 0}, "on_each_pair's_order": {"agree": 6, "disagree": 0, "too_close_to_tell": 9}, "mean_difference": 0.0667, "mean_absolute_difference_as_percent_of_the_mean_size": 10.4, "mean_absolute_difference_in_changes_between_members_as_percent_of_their_mean_size": 30.8}, "RPBE against r²SCAN+rVV10": {"on_each_member's_sign": {"agree": 6, "disagree": 0}, "on_each_pair's_order": {"agree": 5, "disagree": 1, "too_close_to_tell": 9}, "mean_difference": 0.447, "mean_absolute_difference_as_percent_of_the_mean_size": 70.0, "mean_absolute_difference_in_changes_between_members_as_percent_of_their_mean_size": 97.4}, "CCSD(T) on a cluster against r²SCAN+rVV10": {"on_each_member's_sign": {"agree": 3, "disagree": 0}, "on_each_pair's_order": {"agree": 1, "disagree": 0, "too_close_to_tell": 2}, "mean_difference": 0.06, "mean_absolute_difference_as_percent_of_the_mean_size": 10.3, "mean_absolute_difference_in_changes_between_members_as_percent_of_their_mean_size": 83.3}, "ωB97M-V on a cluster against r²SCAN+rVV10": {"on_each_member's_sign": {"agree": 3, "disagree": 0}, "on_each_pair's_order": {"agree": 1, "disagree": 0, "too_close_to_tell": 2}, "mean_difference": 0.0467, "mean_absolute_difference_as_percent_of_the_mean_size": 8.0, "mean_absolute_difference_in_changes_between_members_as_percent_of_their_mean_size": 66.7}}}, {"quantity": "the reaction energy, in eV", "methods_and_checks": [{"for": ["GaN(10-10), with one NH₂ on each top Ga and one H on each top N", "amorphous Si₂N₂O with 1.7 NH₂, 3.4 OH and 3.4 NH per nm²"], "about": "Plane-wave PAW DFT on slabs in VASP 6.6.1, with no zero-point terms. A learned potential proposed the structures, r²SCAN+rVV10 converged them, and any other method is a single point on those. This sort of step hasn't been checked against measurements. Where 17 of our saddles' energies from the gas were set against experiments, mostly for small molecules on silicon and metals, r²SCAN+rVV10 was off by 0.38 eV on average (70% of their mean size), and too low in 16. On the same structures the error was 0.30 eV (55%) in rev-vdW-DF2, 0.28 eV (51%) in RPBE. These checks, and any counts of repeated searches, are from calculations in our DFT code, another code. On our DFT code's structures for 81 cases, VASP's barriers and energies differed from that code's by a mean 0.016 eV in r²SCAN+rVV10 (1.4% of their mean size), by 0.009 eV or less in HSE06-D3(BJ) and RPBE (under 1%), and by 0.031 eV in rev-vdW-DF2 (3%). In the 38 quickest of 64 cases that were repeated whole, r²SCAN+rVV10's values differed by a median 0.013 eV (1%). But three of those searches ended with another path or site, and had values up to fourfold, or 1.5 eV, apart. RPBE has no dispersion term, so can put a state that dispersion binds, as it does a large adsorbed molecule, far too high. The methods' agreement is therefore also counted without it."}, {"for": ["Si(100)-(2×1), with one NH₂ and one H on each dimer, and every NH₂ on the same side of the row", "α-cristobalite SiO₂(101) with 4.9 NH₂ per nm²", "β-Si₃N₄(0001) with 6.0 NH₂ and 6.0 NH per nm²", "β-Si₃N₄(10-10) with 4.5 NH₂ and 4.5 NH per nm²"], "about": "Plane-wave PAW DFT on slabs in VASP 6.6.1, with no zero-point terms. A learned potential proposed the structures, r²SCAN+rVV10 converged them, and any other method is a single point on those. This sort of step hasn't been checked against measurements. Where 17 of our saddles' energies from the gas were set against experiments, mostly for small molecules on silicon and metals, r²SCAN+rVV10 was off by 0.38 eV on average (70% of their mean size), and too low in 16. On the same structures the error was 0.30 eV (55%) in rev-vdW-DF2, 0.28 eV (51%) in RPBE. These checks, and any counts of repeated searches, are from calculations in our DFT code, another code. On our DFT code's structures for 81 cases, VASP's barriers and energies differed from that code's by a mean 0.016 eV in r²SCAN+rVV10 (1.4% of their mean size), by 0.009 eV or less in HSE06-D3(BJ) and RPBE (under 1%), and by 0.031 eV in rev-vdW-DF2 (3%). In the 38 quickest of 64 cases that were repeated whole, r²SCAN+rVV10's values differed by a median 0.013 eV (1%). But three of those searches ended with another path or site, and had values up to fourfold, or 1.5 eV, apart. RPBE has no dispersion term, so can put a state that dispersion binds, as it does a large adsorbed molecule, far too high. The methods' agreement is therefore also counted without it. A value “on a cluster” is a hybrid's on the slab, corrected to the named method on a cluster that is cut from it, and so isn't independent of that hybrid's."}], "members": [{"member": "GaN(10-10), with one NH₂ on each top Ga and one H on each top N", "note": "Its own record lists a doubt.", "r²SCAN+rVV10": -0.48, "HSE06-D3(BJ)": -0.41, "rev-vdW-DF2": -0.45, "RPBE": -0.53}, {"member": "Si(100)-(2×1), with one NH₂ and one H on each dimer, and every NH₂ on the same side of the row", "r²SCAN+rVV10": -0.44, "CCSD(T) on a cluster": -0.4, "HSE06-D3(BJ)": -0.37, "rev-vdW-DF2": -0.41, "RPBE": -0.45, "ωB97M-V on a cluster": -0.41}, {"member": "amorphous Si₂N₂O with 1.7 NH₂, 3.4 OH and 3.4 NH per nm²", "note": "It lies at whichever site of one amorphous patch its own search chose, so a difference from another member can be that of their sites.", "r²SCAN+rVV10": -0.5, "HSE06-D3(BJ)": -0.45, "rev-vdW-DF2": -0.45, "RPBE": -0.48}, {"member": "α-cristobalite SiO₂(101) with 4.9 NH₂ per nm²", "note": "Its own record lists a doubt.", "r²SCAN+rVV10": -0.58, "CCSD(T) on a cluster": -0.55, "HSE06-D3(BJ)": -0.52, "rev-vdW-DF2": -0.54, "RPBE": -0.57, "ωB97M-V on a cluster": -0.54}, {"member": "β-Si₃N₄(0001) with 6.0 NH₂ and 6.0 NH per nm²", "r²SCAN+rVV10": -0.73, "CCSD(T) on a cluster": -0.7, "HSE06-D3(BJ)": -0.67, "rev-vdW-DF2": -0.69, "RPBE": -0.76, "ωB97M-V on a cluster": -0.69}, {"member": "β-Si₃N₄(10-10) with 4.5 NH₂ and 4.5 NH per nm²", "r²SCAN+rVV10": -0.79, "HSE06-D3(BJ)": -0.71, "rev-vdW-DF2": -0.74, "RPBE": -0.81}], "agreement": {"margin": 0.03, "all methods but RPBE and CCSD(T) on a cluster and ωB97M-V on a cluster": {"on_each_member's_sign": {"agree": 6, "disagree": 0}, "on_each_pair's_order": {"agree": 14, "disagree": 0, "too_close_to_tell": 1}}, "all methods": {"on_each_member's_sign": {"agree": 6, "disagree": 0}, "on_each_pair's_order": {"agree": 13, "disagree": 1, "too_close_to_tell": 1}}, "HSE06-D3(BJ) against r²SCAN+rVV10": {"on_each_member's_sign": {"agree": 6, "disagree": 0}, "on_each_pair's_order": {"agree": 14, "disagree": 0, "too_close_to_tell": 1}, "mean_difference": 0.065, "mean_absolute_difference_as_percent_of_the_mean_size": 11.1, "mean_absolute_difference_in_changes_between_members_as_percent_of_their_mean_size": 7.4}, "rev-vdW-DF2 against r²SCAN+rVV10": {"on_each_member's_sign": {"agree": 6, "disagree": 0}, "on_each_pair's_order": {"agree": 14, "disagree": 0, "too_close_to_tell": 1}, "mean_difference": 0.04, "mean_absolute_difference_as_percent_of_the_mean_size": 6.8, "mean_absolute_difference_in_changes_between_members_as_percent_of_their_mean_size": 6.2}, "RPBE against r²SCAN+rVV10": {"on_each_member's_sign": {"agree": 6, "disagree": 0}, "on_each_pair's_order": {"agree": 13, "disagree": 0, "too_close_to_tell": 2}, "mean_difference": -0.0133, "mean_absolute_difference_as_percent_of_the_mean_size": 4.0, "mean_absolute_difference_in_changes_between_members_as_percent_of_their_mean_size": 18.6}, "CCSD(T) on a cluster against r²SCAN+rVV10": {"on_each_member's_sign": {"agree": 3, "disagree": 0}, "on_each_pair's_order": {"agree": 3, "disagree": 0}, "mean_difference": 0.0333, "mean_absolute_difference_as_percent_of_the_mean_size": 5.7, "mean_absolute_difference_in_changes_between_members_as_percent_of_their_mean_size": 3.4}, "ωB97M-V on a cluster against r²SCAN+rVV10": {"on_each_member's_sign": {"agree": 3, "disagree": 0}, "on_each_pair's_order": {"agree": 3, "disagree": 0}, "mean_difference": 0.0367, "mean_absolute_difference_as_percent_of_the_mean_size": 6.3, "mean_absolute_difference_in_changes_between_members_as_percent_of_their_mean_size": 3.4}}}]}